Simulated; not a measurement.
{"series": "Hyperfine couplings: single H atoms in oxygen vacancies in amorphous InGaZnO₄ (cooled at 3 K/ps)", "what_changes": "the site", "about": "These values are gathered from the members' own records, and the series may have further members that aren't given here. A pair of members is compared in the methods that have both. The methods disagree on it if two put it in opposite orders, each by more than any stated margin, and it's otherwise too close to tell if one is within that margin. Signs are counted likewise. A percentage is null where the mean size is within the margin. Agreement between methods doesn't show that they're right.", "quantities": [{"quantity": "the standard deviation of the whole ESR pattern at charge 0 (with one electron trapped on metals), in mT", "methods_and_checks": ["Plane-wave PAW DFT in VASP 6.6.1, with the potentials In_d, Ga_d_GW, Zn, O and H, at 450 eV, in a periodic amorphous cell of about 72 metal atoms, made self-consistent at the one k-point (¼, ¼, ¼). Each run begins with a rough one in PBEsol, which in a charged cell gives a BRMIX warning, as it starts from neutral atoms. Every run is a single point at a structure that r²SCAN relaxed in our DFT code, in a cell that a learned potential had quenched. A defect's structure is a minimum from a search about one site. It needn't be the lowest there, nor its charge the stable one. The cell has one defect for about 100 O, and a uniform background cancels any charge. Its O are matched to the perfect film's by the least movement, which also names any vacant site, and a distance from the defect is from the nearest of that site and its H. r²SCAN and LAK are meta-GGAs, and HSE06 is a screened hybrid. A hyperfine coupling, as ESR or ENDOR sees it, is between the cell's one unpaired electron and a nucleus, with the atoms at rest, scalar relativity and no spin–orbit coupling. It has an isotropic (Fermi contact) part and a dipolar one, and its principal values include both. The core's polarisation is included for O, and left out for the metals. The nuclear g-factors are 5.586 for ¹H, −0.758 for ¹⁷O, 1.231 for ¹¹⁵In, 1.344 for ⁶⁹Ga and 0.350 for ⁶⁷Zn, from PySCF's table. An atom's spin is that within its own sphere, so the atoms' spins add up to less than one, and H's small sphere holds only about 37% of a neutral H atom's. The spread is the share of the atoms over which the spin lies, by the participation ratio of their spins' sizes. The pattern's standard deviation is that in field of all the ESR lines together, resolved splittings included, from the couplings of all the cell's In, Ga and H, taken as those isotopes, over all directions, at a g of 2 and in a much greater field. It isn't one line's width, and where one nucleus gives most of it, ESR may see separate lines. In, Ga and Zn count as bonded to O within 2.65, 2.35 and 2.5 Å, and to H within 2.45, 2.2 and 2.25, and H to O within 1.3. Such a form is almost never the stable one, and many sites have none. Of about 2,100, 99% lay over the mean of the two neighbouring charges in HSE06, and a neutral H atom by 1.7 to 3.2 eV. In eight small radicals in r²SCAN, each element's largest principal values were on average within 3% of those of PySCF with all electrons. In another, whose spin lies in a p orbital of O, r²SCAN's isotropic part there was 50% too large, and HSE06's 4%. At a Zn with spin in its d shell, the core's term that is left out can exceed the isotropic coupling. In six defects' cells in r²SCAN, four k-points moved the largest isotropic coupling by at most 3%, though in three the gap closed, so a larger cell, which wasn't tried, might not hold the electron so. LAK's and HSE06's values are at r²SCAN's structure, and would differ at their own. No second code has repeated a film. Against the largest principal values at ten nuclei, of interstitial Zn in ZnSe, H in CaF₂, muonium in MgO and the radicals ZnH, GaO and InO, HSE06's median miss was 5%, with eight within 30%, which passes our bars of 15% and three quarters. r²SCAN's was 5%, and LAK's 6%. But the only Ga and In among them, in GaO and InO, were 46 and 68% too small in HSE06, 30 and 44% in r²SCAN, and 10 and 12% in LAK. We found no measured coupling of a vacancy, or in a film."], "members": [{"member": "cell 1, site 100", "r²SCAN": 63.0, "LAK": 64.5, "HSE06": 65.9}, {"member": "cell 1, site 120", "note": "Its form lies over another that a wider search found at its site."}, {"member": "cell 2, site 154", "note": "Its form is shallow in r²SCAN, and may ionise in a larger cell. Its form is a separate and much higher structure.", "r²SCAN": 156.1, "LAK": 168.6, "HSE06": 168.7}, {"member": "cell 3, site 72", "note": "Its form is shallow in r²SCAN, and may ionise in a larger cell.", "r²SCAN": 66.9, "LAK": 68.0, "HSE06": 68.1}, {"member": "cell 4, site 108", "note": "Its form is shallow in r²SCAN, and may ionise in a larger cell.", "r²SCAN": 175.3, "LAK": 164.8, "HSE06": 184.5}, {"member": "cell 4, site 88", "note": "Its form is shallow in r²SCAN, and may ionise in a larger cell.", "r²SCAN": 100.1, "LAK": 101.7, "HSE06": 101.9}, {"member": "cell 5, site 112", "note": "Its form is shallow in r²SCAN, and may ionise in a larger cell.", "r²SCAN": 744.8, "LAK": 797.1, "HSE06": 765.1}, {"member": "cell 5, site 127", "note": "Its form is shallow in r²SCAN, and may ionise in a larger cell.", "r²SCAN": 391.6, "LAK": 393.7, "HSE06": 426.0}, {"member": "cell 5, site 91", "note": "Its form is shallow in r²SCAN, and may ionise in a larger cell. Its form lies over another that a wider search found at its site.", "r²SCAN": 172.3, "LAK": 157.9, "HSE06": 188.3}, {"member": "cell 6, site 148"}, {"member": "cell 6, site 91", "note": "Its form is shallow in r²SCAN, and may ionise in a larger cell. Its form relaxes to another structure in HSE06.", "r²SCAN": 241.1, "LAK": 236.0, "HSE06": 265.5}, {"member": "cell 7, site 75", "note": "Its form is shallow in r²SCAN, and may ionise in a larger cell. Its form lies over another that a wider search found at its site.", "r²SCAN": 159.9, "LAK": 145.4, "HSE06": 165.5}, {"member": "cell 8, site 93", "note": "Its form is shallow in r²SCAN, and may ionise in a larger cell.", "r²SCAN": 165.0, "LAK": 157.8, "HSE06": 175.8}]}, {"quantity": "⁶⁹Ga's isotropic coupling at the metal with the most spin at charge 0 (with one electron trapped on metals), in MHz", "methods_and_checks": ["Plane-wave PAW DFT in VASP 6.6.1, with the potentials In_d, Ga_d_GW, Zn, O and H, at 450 eV, in a periodic amorphous cell of about 72 metal atoms, made self-consistent at the one k-point (¼, ¼, ¼). Each run begins with a rough one in PBEsol, which in a charged cell gives a BRMIX warning, as it starts from neutral atoms. Every run is a single point at a structure that r²SCAN relaxed in our DFT code, in a cell that a learned potential had quenched. A defect's structure is a minimum from a search about one site. It needn't be the lowest there, nor its charge the stable one. The cell has one defect for about 100 O, and a uniform background cancels any charge. Its O are matched to the perfect film's by the least movement, which also names any vacant site, and a distance from the defect is from the nearest of that site and its H. r²SCAN and LAK are meta-GGAs, and HSE06 is a screened hybrid. A hyperfine coupling, as ESR or ENDOR sees it, is between the cell's one unpaired electron and a nucleus, with the atoms at rest, scalar relativity and no spin–orbit coupling. It has an isotropic (Fermi contact) part and a dipolar one, and its principal values include both. The core's polarisation is included for O, and left out for the metals. The nuclear g-factors are 5.586 for ¹H, −0.758 for ¹⁷O, 1.231 for ¹¹⁵In, 1.344 for ⁶⁹Ga and 0.350 for ⁶⁷Zn, from PySCF's table. An atom's spin is that within its own sphere, so the atoms' spins add up to less than one, and H's small sphere holds only about 37% of a neutral H atom's. The spread is the share of the atoms over which the spin lies, by the participation ratio of their spins' sizes. The pattern's standard deviation is that in field of all the ESR lines together, resolved splittings included, from the couplings of all the cell's In, Ga and H, taken as those isotopes, over all directions, at a g of 2 and in a much greater field. It isn't one line's width, and where one nucleus gives most of it, ESR may see separate lines. In, Ga and Zn count as bonded to O within 2.65, 2.35 and 2.5 Å, and to H within 2.45, 2.2 and 2.25, and H to O within 1.3. Such a form is almost never the stable one, and many sites have none. Of about 2,100, 99% lay over the mean of the two neighbouring charges in HSE06, and a neutral H atom by 1.7 to 3.2 eV. In eight small radicals in r²SCAN, each element's largest principal values were on average within 3% of those of PySCF with all electrons. In another, whose spin lies in a p orbital of O, r²SCAN's isotropic part there was 50% too large, and HSE06's 4%. At a Zn with spin in its d shell, the core's term that is left out can exceed the isotropic coupling. In six defects' cells in r²SCAN, four k-points moved the largest isotropic coupling by at most 3%, though in three the gap closed, so a larger cell, which wasn't tried, might not hold the electron so. LAK's and HSE06's values are at r²SCAN's structure, and would differ at their own. No second code has repeated a film. Against the largest principal values at ten nuclei, of interstitial Zn in ZnSe, H in CaF₂, muonium in MgO and the radicals ZnH, GaO and InO, HSE06's median miss was 5%, with eight within 30%, which passes our bars of 15% and three quarters. r²SCAN's was 5%, and LAK's 6%. But the only Ga and In among them, in GaO and InO, were 46 and 68% too small in HSE06, 30 and 44% in r²SCAN, and 10 and 12% in LAK. We found no measured coupling of a vacancy, or in a film."], "members": [{"member": "cell 1, site 100, Ga 45 (3 O and 1 H)", "r²SCAN": 1384.0, "LAK": 1438.0, "HSE06": 1451.0}, {"note": "Its form lies over another that a wider search found at its site."}, {"member": "cell 2, site 154, Ga 30 (3 O)", "note": "Its form is shallow in r²SCAN, and may ionise in a larger cell. Its form is a separate and much higher structure.", "r²SCAN": 3831.0, "LAK": 4175.0, "HSE06": 4167.0}, {"member": "cell 3, site 72, Ga 43 (3 O)", "note": "Its form is shallow in r²SCAN, and may ionise in a larger cell.", "r²SCAN": 1575.0, "LAK": 1619.0, "HSE06": 1612.0}, {"member": "cell 4, site 88, Ga 47 (2 O and 1 H)", "note": "Its form is shallow in r²SCAN, and may ionise in a larger cell.", "r²SCAN": 1995.0, "LAK": 2161.0, "HSE06": 2112.0}, {"member": "cell 5, site 91, Ga 33 (3 O)", "note": "Its form is shallow in r²SCAN, and may ionise in a larger cell. Its form lies over another that a wider search found at its site.", "r²SCAN": 1649.0, "LAK": 1722.0, "HSE06": 1561.0}, {"member": "cell 8, site 93, Ga 41 (3 O)", "note": "Its form is shallow in r²SCAN, and may ionise in a larger cell.", "r²SCAN": 1260.0, "LAK": 1331.0, "HSE06": 1251.0}]}, {"quantity": "¹H's isotropic coupling at an H that isn't a hydroxyl's at charge 0 (with one electron trapped on metals), in MHz", "methods_and_checks": ["Plane-wave PAW DFT in VASP 6.6.1, with the potentials In_d, Ga_d_GW, Zn, O and H, at 450 eV, in a periodic amorphous cell of about 72 metal atoms, made self-consistent at the one k-point (¼, ¼, ¼). Each run begins with a rough one in PBEsol, which in a charged cell gives a BRMIX warning, as it starts from neutral atoms. Every run is a single point at a structure that r²SCAN relaxed in our DFT code, in a cell that a learned potential had quenched. A defect's structure is a minimum from a search about one site. It needn't be the lowest there, nor its charge the stable one. The cell has one defect for about 100 O, and a uniform background cancels any charge. Its O are matched to the perfect film's by the least movement, which also names any vacant site, and a distance from the defect is from the nearest of that site and its H. r²SCAN and LAK are meta-GGAs, and HSE06 is a screened hybrid. A hyperfine coupling, as ESR or ENDOR sees it, is between the cell's one unpaired electron and a nucleus, with the atoms at rest, scalar relativity and no spin–orbit coupling. It has an isotropic (Fermi contact) part and a dipolar one, and its principal values include both. The core's polarisation is included for O, and left out for the metals. The nuclear g-factors are 5.586 for ¹H, −0.758 for ¹⁷O, 1.231 for ¹¹⁵In, 1.344 for ⁶⁹Ga and 0.350 for ⁶⁷Zn, from PySCF's table. An atom's spin is that within its own sphere, so the atoms' spins add up to less than one, and H's small sphere holds only about 37% of a neutral H atom's. The spread is the share of the atoms over which the spin lies, by the participation ratio of their spins' sizes. The pattern's standard deviation is that in field of all the ESR lines together, resolved splittings included, from the couplings of all the cell's In, Ga and H, taken as those isotopes, over all directions, at a g of 2 and in a much greater field. It isn't one line's width, and where one nucleus gives most of it, ESR may see separate lines. In, Ga and Zn count as bonded to O within 2.65, 2.35 and 2.5 Å, and to H within 2.45, 2.2 and 2.25, and H to O within 1.3. Such a form is almost never the stable one, and many sites have none. Of about 2,100, 99% lay over the mean of the two neighbouring charges in HSE06, and a neutral H atom by 1.7 to 3.2 eV. In eight small radicals in r²SCAN, each element's largest principal values were on average within 3% of those of PySCF with all electrons. In another, whose spin lies in a p orbital of O, r²SCAN's isotropic part there was 50% too large, and HSE06's 4%. At a Zn with spin in its d shell, the core's term that is left out can exceed the isotropic coupling. In six defects' cells in r²SCAN, four k-points moved the largest isotropic coupling by at most 3%, though in three the gap closed, so a larger cell, which wasn't tried, might not hold the electron so. LAK's and HSE06's values are at r²SCAN's structure, and would differ at their own. No second code has repeated a film. Against the largest principal values at ten nuclei, of interstitial Zn in ZnSe, H in CaF₂, muonium in MgO and the radicals ZnH, GaO and InO, HSE06's median miss was 5%, with eight within 30%, which passes our bars of 15% and three quarters. r²SCAN's was 5%, and LAK's 6%. But the only Ga and In among them, in GaO and InO, were 46 and 68% too small in HSE06, 30 and 44% in r²SCAN, and 10 and 12% in LAK. We found no measured coupling of a vacancy, or in a film."], "members": [{"r²SCAN": 168.0, "LAK": 143.0, "HSE06": 156.0}, {"note": "Its form lies over another that a wider search found at its site."}, {"note": "Its form is shallow in r²SCAN, and may ionise in a larger cell. Its form is a separate and much higher structure.", "r²SCAN": 10.0, "LAK": 8.0, "HSE06": 8.0}, {"note": "Its form is shallow in r²SCAN, and may ionise in a larger cell.", "r²SCAN": 73.0, "LAK": 70.0, "HSE06": 58.0}, {"note": "Its form is shallow in r²SCAN, and may ionise in a larger cell.", "r²SCAN": 42.0, "LAK": 39.0, "HSE06": 33.0}, {"note": "Its form is shallow in r²SCAN, and may ionise in a larger cell.", "r²SCAN": 49.0, "LAK": 40.0, "HSE06": 43.0}, {"note": "Its form is shallow in r²SCAN, and may ionise in a larger cell.", "r²SCAN": 106.0, "LAK": 106.0, "HSE06": 97.0}, {"note": "Its form is shallow in r²SCAN, and may ionise in a larger cell.", "r²SCAN": 81.0, "LAK": 77.0, "HSE06": 69.0}, {"note": "Its form is shallow in r²SCAN, and may ionise in a larger cell. Its form lies over another that a wider search found at its site.", "r²SCAN": 150.0, "LAK": 147.0, "HSE06": 135.0}, {"r²SCAN": 7.0, "LAK": 6.0, "HSE06": 5.0}, {"note": "Its form is shallow in r²SCAN, and may ionise in a larger cell. Its form relaxes to another structure in HSE06.", "r²SCAN": 15.0, "LAK": 11.0, "HSE06": 13.0}, {"note": "Its form is shallow in r²SCAN, and may ionise in a larger cell. Its form lies over another that a wider search found at its site.", "r²SCAN": 111.0, "LAK": 105.0, "HSE06": 101.0}, {"note": "Its form is shallow in r²SCAN, and may ionise in a larger cell.", "r²SCAN": 195.0, "LAK": 187.0, "HSE06": 184.0}]}, {"quantity": "¹¹⁵In's isotropic coupling at the metal with the most spin at charge 0 (with one electron trapped on metals), in MHz", "methods_and_checks": ["Plane-wave PAW DFT in VASP 6.6.1, with the potentials In_d, Ga_d_GW, Zn, O and H, at 450 eV, in a periodic amorphous cell of about 72 metal atoms, made self-consistent at the one k-point (¼, ¼, ¼). Each run begins with a rough one in PBEsol, which in a charged cell gives a BRMIX warning, as it starts from neutral atoms. Every run is a single point at a structure that r²SCAN relaxed in our DFT code, in a cell that a learned potential had quenched. A defect's structure is a minimum from a search about one site. It needn't be the lowest there, nor its charge the stable one. The cell has one defect for about 100 O, and a uniform background cancels any charge. Its O are matched to the perfect film's by the least movement, which also names any vacant site, and a distance from the defect is from the nearest of that site and its H. r²SCAN and LAK are meta-GGAs, and HSE06 is a screened hybrid. A hyperfine coupling, as ESR or ENDOR sees it, is between the cell's one unpaired electron and a nucleus, with the atoms at rest, scalar relativity and no spin–orbit coupling. It has an isotropic (Fermi contact) part and a dipolar one, and its principal values include both. The core's polarisation is included for O, and left out for the metals. The nuclear g-factors are 5.586 for ¹H, −0.758 for ¹⁷O, 1.231 for ¹¹⁵In, 1.344 for ⁶⁹Ga and 0.350 for ⁶⁷Zn, from PySCF's table. An atom's spin is that within its own sphere, so the atoms' spins add up to less than one, and H's small sphere holds only about 37% of a neutral H atom's. The spread is the share of the atoms over which the spin lies, by the participation ratio of their spins' sizes. The pattern's standard deviation is that in field of all the ESR lines together, resolved splittings included, from the couplings of all the cell's In, Ga and H, taken as those isotopes, over all directions, at a g of 2 and in a much greater field. It isn't one line's width, and where one nucleus gives most of it, ESR may see separate lines. In, Ga and Zn count as bonded to O within 2.65, 2.35 and 2.5 Å, and to H within 2.45, 2.2 and 2.25, and H to O within 1.3. Such a form is almost never the stable one, and many sites have none. Of about 2,100, 99% lay over the mean of the two neighbouring charges in HSE06, and a neutral H atom by 1.7 to 3.2 eV. In eight small radicals in r²SCAN, each element's largest principal values were on average within 3% of those of PySCF with all electrons. In another, whose spin lies in a p orbital of O, r²SCAN's isotropic part there was 50% too large, and HSE06's 4%. At a Zn with spin in its d shell, the core's term that is left out can exceed the isotropic coupling. In six defects' cells in r²SCAN, four k-points moved the largest isotropic coupling by at most 3%, though in three the gap closed, so a larger cell, which wasn't tried, might not hold the electron so. LAK's and HSE06's values are at r²SCAN's structure, and would differ at their own. No second code has repeated a film. Against the largest principal values at ten nuclei, of interstitial Zn in ZnSe, H in CaF₂, muonium in MgO and the radicals ZnH, GaO and InO, HSE06's median miss was 5%, with eight within 30%, which passes our bars of 15% and three quarters. r²SCAN's was 5%, and LAK's 6%. But the only Ga and In among them, in GaO and InO, were 46 and 68% too small in HSE06, 30 and 44% in r²SCAN, and 10 and 12% in LAK. We found no measured coupling of a vacancy, or in a film."], "members": [{"member": "cell 4, site 108, In 12 (4 O)", "note": "Its form is shallow in r²SCAN, and may ionise in a larger cell.", "r²SCAN": 1696.0, "LAK": 1599.0, "HSE06": 1789.0}, {"member": "cell 5, site 112, In 2 (4 O)", "note": "Its form is shallow in r²SCAN, and may ionise in a larger cell.", "r²SCAN": 7256.0, "LAK": 7766.0, "HSE06": 7454.0}, {"member": "cell 5, site 127, In 17 (4 O)", "note": "Its form is shallow in r²SCAN, and may ionise in a larger cell.", "r²SCAN": 3457.0, "LAK": 3525.0, "HSE06": 3793.0}, {"member": "cell 6, site 91, In 19 (4 O and 1 H)", "note": "Its form is shallow in r²SCAN, and may ionise in a larger cell. Its form relaxes to another structure in HSE06.", "r²SCAN": 2230.0, "LAK": 2210.0, "HSE06": 2492.0}, {"member": "cell 7, site 75, In 8 (5 O)", "note": "Its form is shallow in r²SCAN, and may ionise in a larger cell. Its form lies over another that a wider search found at its site.", "r²SCAN": 1143.0, "LAK": 1059.0, "HSE06": 1239.0}]}]}